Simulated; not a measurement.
{"formula": "KTi3Si2O(PO4)6", "space_group": "P-31c", "property": "magnetic moments under pressure", "method": {"name": "r²SCAN+U (U = 1.4 eV on Ti), from cells of slightly less and more volume with the shape and atoms relaxed, at 0 K", "program": "dft", "known_error": "In our tests of r²SCAN on three strongly magnetic metals, the net moment's fall with pressure was within 12% of the measured one in two of them, but three times too small in YFe₂, and in 29 crystals whose d ln m/d ln V was 1 or more, another meta-GGA found no magnetic order in half, and typically differed by a factor of two in the rest."}, "notes": ["The remaining notes are on the crystal's structure and ground state.", "r²SCAN+U can choose the wrong magnetic order, or give one to a crystal that really has none.", "A U can give moments to a compound with one d electron that really has none, as it does the metal SrVO₃, and VO₂, whose ions really pair."], "caution": "Some of these results are doubtful; see the notes after them.", "structure": {"cell": {"a": 8.336, "c": 17.09}, "sites": [["K", "2c", "1/3", "2/3", 0.25], ["Ti", "2d", "2/3", "1/3", 0.25], ["Ti", "4f", "1/3", "2/3", 0.0248], ["Si", "4e", 0, 0, 0.0927], ["P", "12i", 0.0506, 0.3817, 0.6095], ["O", "2b", 0, 0, 0], ["O", "12i", 0.0212, 0.1909, 0.1262], ["O", "12i", 0.12, 0.5181, 0.0948], ["O", "12i", 0.1396, 0.4787, 0.6857], ["O", "12i", 0.1848, 0.4423, 0.5413]], "relaxed_in": "r²SCAN+U (U = 1.4 eV on Ti)", "starting_structure": "a measured one from the Crystallography Open Database"}, "values": {"log_moment_slope_with_log_volume": null, "hydrostatic_bulk_modulus_GPa": 51.1}, "ground_state": {"method": "r²SCAN+U", "program": "dft", "energy_above_hull_meV_per_atom": 7, "magnetic_order": "ferromagnetic", "kind_of_order_is_decided_in_this_method": false}, "notes_on_the_results": {"notes": ["With 2% less and more volume (steps of 0.02 in ln V), and the shape and atoms relaxed, in the same magnetic order, the pressure changes by +1.05 and −1.00 GPa, which is a bulk modulus of 51.1 GPa. Each 1% of volume changes a by 0.49% and c by 0.03%.", "The moments are too weak for a slope, at 0.032 μB per atom. From the squeezed cell to the stretched one, the integral of the spin density's size is 0.032, 0.032 and 0.033 μB per atom.", "Its elastic constants didn't settle whether the structure is mechanically stable, and these results are for it with its symmetry kept.", "The remaining notes are on the crystal's structure and ground state.", "The magnetic order is undecided, since the lowest states are too close to rank with confidence.", "The Ti ions lie on a symmetry axis and, by a rough count from the net moment, may have their d level partly filled. Uniform strains that split it led to no clearly lower state, but no run started from a Jahn–Teller distortion that alternates from ion to ion. So r²SCAN+U could have missed a gap that needs such a distortion, or an order of the orbitals or charges.", "The ground state's Fermi level lies less than 0.1 eV above a gap of about 3.1 eV, with 2 electrons between them for every 74 atoms, and less than 0.1 eV below a gap of about 0.6 eV, with 2 holes between them for every 74 atoms. A functional without exact exchange, or a high symmetry, can spread out a carrier that the real crystal traps.", "The crystal comes out as a metal with its U, which suits insulators: a U favours moments, and an order of charges or orbitals that would open a gap can be missed."]}, "run_times": {"this_property": ["r²SCAN+U relaxation in a fixed cell, 5 runs (74 atoms, 108 k-points, spin-polarised): from 1.7 min (4 steps) to 6.1 min (6 steps) on 16 vCPUs, summing to 18 min."]}}